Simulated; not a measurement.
{"formula": "C2H9B3Cl2N4", "space_group": "P-1", "property": "electric field gradients and quadrupole couplings", "method": {"name": "r²SCAN+rVV10", "program": "dft", "known_error": "In our tests on 74 crystals, 83 quadrupole couplings of various elements lay typically 10% from the measured ones, and within 25% four times in five, though small ones can be far off."}, "notes": ["The gradients are for atoms at rest. Vzz is the tensor's principal value of largest size. A coupling is the size of eQVzz/h, for the isotope's tabulated quadrupole moment Q (Stone, IAEA, INDC(NDS)-0833, 2021). A site's number counts its element's sites in the structure's order.", "Our tests had no ²H, and no ¹⁴N in a molecule. Where water or a CH₃, NH₃ or NH₄ group turns, a measured coupling is an average, and can be far smaller.", "The remaining notes are on the crystal's structure and ground state.", "In a crystal of molecules, the gap in r²SCAN+rVV10 was typically 35 to 45% narrower than by G₀W₀ in our tests."], "caution": "Some of these results are doubtful; see the notes after them.", "structure": {"cell": {"a": 7.799, "b": 7.863, "c": 14.803, "alpha": 72.89, "beta": 76.83, "gamma": 91.53}, "sites": [["C", "2i", 0.0685, 0.2522, 0.1079], ["C", "2i", 0.1433, 0.3068, 0.935], ["C", "2i", 0.1328, 0.561, 0.5529], ["C", "2i", 0.1472, 0.6022, 0.7048], ["H", "2i", 0.0071, 0.3106, 0.9266], ["H", "2i", 0.0272, 0.6485, 0.5411], ["H", "2i", 0.0727, 0.7365, 0.8886], ["H", "2i", 0.0379, 0.6873, 0.7057], ["H", "2i", 0.079, 0.1647, 0.1781], ["H", "2i", 0.0692, 0.426, 0.5944], ["H", "2i", 0.114, 0.0298, 0.5595], ["H", "2i", 0.1313, 0.3851, 0.0981], ["H", "2i", 0.0897, 0.4636, 0.7419], ["H", "2i", 0.1872, 0.9409, 0.1959], ["H", "2i", 0.1932, 0.4428, 0.9279], ["H", "2i", 0.2084, 0.557, 0.4821], ["H", "2i", 0.2241, 0.2701, 0.8746], ["H", "2i", 0.2323, 0.6368, 0.7471], ["H", "2i", 0.2957, 0.0292, 0.891], ["H", "2i", 0.4453, 0.5734, 0.0739], ["H", "2i", 0.4384, 0.7001, 0.4168], ["H", "2i", 0.4628, 0.7737, 0.6862], ["B", "2i", 0.2233, 0.0209, 0.0411], ["B", "2i", 0.315, 0.7444, 0.1476], ["B", "2i", 0.3159, 0.1207, 0.4282], ["B", "2i", 0.3303, 0.1628, 0.5839], ["B", "2i", 0.3792, 0.7971, 0.9709], ["B", "2i", 0.4142, 0.7127, 0.562], ["N", "2i", 0.1507, 0.1862, 0.0287], ["N", "2i", 0.2326, 0.9037, 0.1359], ["N", "2i", 0.2352, 0.0972, 0.5277], ["N", "2i", 0.2436, 0.6211, 0.6059], ["N", "2i", 0.2983, 0.9569, 0.9593], ["N", "2i", 0.3859, 0.6877, 0.0649], ["N", "2i", 0.4848, 0.2137, 0.3846], ["N", "2i", 0.4985, 0.2579, 0.5401], ["Cl", "2i", 0.1988, 0.0281, 0.359], ["Cl", "2i", 0.2308, 0.1204, 0.7115], ["Cl", "2i", 0.3335, 0.6089, 0.265], ["Cl", "2i", 0.4749, 0.7285, 0.8662]], "relaxed_in": "r²SCAN+rVV10", "starting_structure": "a measured one from the Crystallography Open Database"}, "values": {"sites": {"C1": {"Vzz_1e21_V_per_m2": 2.45, "asymmetry": 0.09}, "C2": {"Vzz_1e21_V_per_m2": 2.42, "asymmetry": 0.06}, "C3": {"Vzz_1e21_V_per_m2": 2.4, "asymmetry": 0.08}, "C4": {"Vzz_1e21_V_per_m2": 2.45, "asymmetry": 0.04}, "H1": {"Vzz_1e21_V_per_m2": 2.68, "asymmetry": 0.06, "isotope": "2H", "quadrupole_coupling_size_MHz": 0.185, "highest_NQR_line_MHz": 0.142}, "H2": {"Vzz_1e21_V_per_m2": 2.66, "asymmetry": 0.07, "isotope": "2H", "quadrupole_coupling_size_MHz": 0.184, "highest_NQR_line_MHz": 0.141}, "H3": {"Vzz_1e21_V_per_m2": 2.69, "asymmetry": 0.06, "isotope": "2H", "quadrupole_coupling_size_MHz": 0.186, "highest_NQR_line_MHz": 0.142}, "H4": {"Vzz_1e21_V_per_m2": 2.67, "asymmetry": 0.07, "isotope": "2H", "quadrupole_coupling_size_MHz": 0.184, "highest_NQR_line_MHz": 0.142}, "H5": {"Vzz_1e21_V_per_m2": 2.86, "asymmetry": 0.09, "isotope": "2H", "quadrupole_coupling_size_MHz": 0.197, "highest_NQR_line_MHz": 0.153}, "H6": {"Vzz_1e21_V_per_m2": 2.69, "asymmetry": 0.07, "isotope": "2H", "quadrupole_coupling_size_MHz": 0.186, "highest_NQR_line_MHz": 0.142}, "H7": {"Vzz_1e21_V_per_m2": 3.67, "asymmetry": 0.12, "isotope": "2H", "quadrupole_coupling_size_MHz": 0.253, "highest_NQR_line_MHz": 0.197}, "H8": {"Vzz_1e21_V_per_m2": 2.67, "asymmetry": 0.07, "isotope": "2H", "quadrupole_coupling_size_MHz": 0.185, "highest_NQR_line_MHz": 0.142}, "H9": {"Vzz_1e21_V_per_m2": 2.69, "asymmetry": 0.07, "isotope": "2H", "quadrupole_coupling_size_MHz": 0.186, "highest_NQR_line_MHz": 0.143}, "H10": {"Vzz_1e21_V_per_m2": 3.82, "asymmetry": 0.12, "isotope": "2H", "quadrupole_coupling_size_MHz": 0.264, "highest_NQR_line_MHz": 0.206}, "H11": {"Vzz_1e21_V_per_m2": 2.69, "asymmetry": 0.07, "isotope": "2H", "quadrupole_coupling_size_MHz": 0.186, "highest_NQR_line_MHz": 0.143}, "H12": {"Vzz_1e21_V_per_m2": 2.83, "asymmetry": 0.09, "isotope": "2H", "quadrupole_coupling_size_MHz": 0.196, "highest_NQR_line_MHz": 0.151}, "H13": {"Vzz_1e21_V_per_m2": 2.82, "asymmetry": 0.09, "isotope": "2H", "quadrupole_coupling_size_MHz": 0.195, "highest_NQR_line_MHz": 0.15}, "H14": {"Vzz_1e21_V_per_m2": 2.83, "asymmetry": 0.09, "isotope": "2H", "quadrupole_coupling_size_MHz": 0.196, "highest_NQR_line_MHz": 0.151}, "H15": {"Vzz_1e21_V_per_m2": 3.79, "asymmetry": 0.11, "isotope": "2H", "quadrupole_coupling_size_MHz": 0.262, "highest_NQR_line_MHz": 0.204}, "H16": {"Vzz_1e21_V_per_m2": 3.65, "asymmetry": 0.11, "isotope": "2H", "quadrupole_coupling_size_MHz": 0.252, "highest_NQR_line_MHz": 0.196}, "H17": {"Vzz_1e21_V_per_m2": 3.79, "asymmetry": 0.12, "isotope": "2H", "quadrupole_coupling_size_MHz": 0.262, "highest_NQR_line_MHz": 0.204}, "H18": {"Vzz_1e21_V_per_m2": 3.8, "asymmetry": 0.12, "isotope": "2H", "quadrupole_coupling_size_MHz": 0.263, "highest_NQR_line_MHz": 0.204}, "B1": {"Vzz_1e21_V_per_m2": 2.29, "asymmetry": 0.21, "isotope": "11B", "quadrupole_coupling_size_MHz": 2.25, "highest_NQR_line_MHz": 1.13}, "B2": {"Vzz_1e21_V_per_m2": -2.31, "asymmetry": 0.98, "isotope": "11B", "quadrupole_coupling_size_MHz": 2.26, "highest_NQR_line_MHz": 1.3}, "B3": {"Vzz_1e21_V_per_m2": -2.42, "asymmetry": 0.84, "isotope": "11B", "quadrupole_coupling_size_MHz": 2.38, "highest_NQR_line_MHz": 1.32}, "B4": {"Vzz_1e21_V_per_m2": -2.38, "asymmetry": 0.9, "isotope": "11B", "quadrupole_coupling_size_MHz": 2.34, "highest_NQR_line_MHz": 1.32}, "B5": {"Vzz_1e21_V_per_m2": -2.4, "asymmetry": 0.86, "isotope": "11B", "quadrupole_coupling_size_MHz": 2.36, "highest_NQR_line_MHz": 1.32}, "B6": {"Vzz_1e21_V_per_m2": 2.3, "asymmetry": 0.22, "isotope": "11B", "quadrupole_coupling_size_MHz": 2.26, "highest_NQR_line_MHz": 1.14}, "N1": {"Vzz_1e21_V_per_m2": -8.84, "asymmetry": 0.5, "isotope": "14N", "quadrupole_coupling_size_MHz": 4.37, "highest_NQR_line_MHz": 3.82}, "N2": {"Vzz_1e21_V_per_m2": -3.62, "asymmetry": 0.95, "isotope": "14N", "quadrupole_coupling_size_MHz": 1.79, "highest_NQR_line_MHz": 1.77}, "N3": {"Vzz_1e21_V_per_m2": -3.36, "asymmetry": 0.94, "isotope": "14N", "quadrupole_coupling_size_MHz": 1.66, "highest_NQR_line_MHz": 1.63}, "N4": {"Vzz_1e21_V_per_m2": -8.92, "asymmetry": 0.49, "isotope": "14N", "quadrupole_coupling_size_MHz": 4.41, "highest_NQR_line_MHz": 3.85}, "N5": {"Vzz_1e21_V_per_m2": 3.6, "asymmetry": 1.0, "isotope": "14N", "quadrupole_coupling_size_MHz": 1.78, "highest_NQR_line_MHz": 1.78}, "N6": {"Vzz_1e21_V_per_m2": -3.28, "asymmetry": 0.96, "isotope": "14N", "quadrupole_coupling_size_MHz": 1.62, "highest_NQR_line_MHz": 1.61}, "N7": {"Vzz_1e21_V_per_m2": -3.67, "asymmetry": 0.94, "isotope": "14N", "quadrupole_coupling_size_MHz": 1.81, "highest_NQR_line_MHz": 1.79}, "N8": {"Vzz_1e21_V_per_m2": -3.66, "asymmetry": 0.94, "isotope": "14N", "quadrupole_coupling_size_MHz": 1.81, "highest_NQR_line_MHz": 1.78}, "Cl1": {"Vzz_1e21_V_per_m2": 19.5, "asymmetry": 0.24, "Vzz_axis": "towards a neighbouring B", "isotope": "35Cl", "quadrupole_coupling_size_MHz": 38.5, "highest_NQR_line_MHz": 19.4}, "Cl2": {"Vzz_1e21_V_per_m2": 19.7, "asymmetry": 0.27, "Vzz_axis": "towards a neighbouring B", "isotope": "35Cl", "quadrupole_coupling_size_MHz": 38.9, "highest_NQR_line_MHz": 19.7}, "Cl3": {"Vzz_1e21_V_per_m2": 19.8, "asymmetry": 0.3, "Vzz_axis": "towards a neighbouring B", "isotope": "35Cl", "quadrupole_coupling_size_MHz": 39.1, "highest_NQR_line_MHz": 19.9}, "Cl4": {"Vzz_1e21_V_per_m2": 19.2, "asymmetry": 0.19, "Vzz_axis": "towards a neighbouring B", "isotope": "35Cl", "quadrupole_coupling_size_MHz": 37.9, "highest_NQR_line_MHz": 19.1}}}, "ground_state": {"method": "r²SCAN+rVV10", "program": "dft", "energy_above_hull_meV_per_atom": 137, "magnetic_order": "none"}, "notes_on_the_results": {"notes": ["By Löwdin's projections, Cl1's p orbital along the axis of Vzz holds 1.51 electrons, and the two across it 1.90 each on average; Cl2's p orbital along the axis of Vzz holds 1.51 electrons, and the two across it 1.91 each on average; Cl3's p orbital along the axis of Vzz holds 1.51 electrons, and the two across it 1.90 each on average. These counts move charge from anions to cations, so they compare only between sites with like neighbours, and to about 0.03 electron. In our tests such counts followed large changes of a gradient, but not always those of about 10%.", "Where the asymmetry is near 1, Vzz's sign and axis say little.", "The remaining notes are on the crystal's structure and ground state.", "Its volume ends 7% smaller than in the measured structure from which it began. The calculation leaves out thermal and zero-point expansion."]}, "run_times": {"this_property": ["r²SCAN+rVV10 single point with electric field gradients (80 atoms, 48 k-points): 62 s on 16 vCPUs (Intel Xeon).", "r²SCAN+rVV10 single point (80 atoms, 48 k-points): 79 s on 16 vCPUs (Intel Xeon).", "Together these used 38 vCPU-minutes."]}}